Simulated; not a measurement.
{"formula": "Na2AgOsCl8", "space_group": "P2/m", "property": "electric field gradients and quadrupole couplings", "method": {"name": "r²SCAN+rVV10", "program": "dft", "known_error": "These runs use the DFT code's usual PAW data, as the ground state did."}, "notes": ["The gradients are for atoms at rest. Vzz is the tensor's principal value of largest size. A coupling is the size of eQVzz/h, for the isotope's tabulated quadrupole moment Q (Stone, IAEA, INDC(NDS)-0833, 2021). A site's number counts its element's sites in the structure's order.", "Spin–orbit coupling is left out, which can move the gradients at and beside Os. In our tests it moved some heavy elements' by next to nothing, and Bi's in Bi₂Se₃ by over half.", "We haven't compared a gradient at Os with measurement, so the known error doesn't cover it.", "The gradients are those of the magnetic state, whose order, uneven filling of the orbitals or slight distortion can give a site a gradient or an asymmetry that the structure's symmetry forbids. Where it makes a site's atoms differ, the largest is given. An NQR line leaves out the hyperfine field of that order, which would split it.", "The gradient at Os depends on how its open d shell is filled, which spin–orbit coupling, left out here, can change. In our tests on four salts of Fe with nearly degenerate d orbitals, the splittings were mostly 1.6 to 3 times too large.", "The remaining notes are on the crystal's structure and ground state.", "The ground state's two gaps alone don't show whether spin–orbit coupling has inverted the bands.", "Without a U, the gap in r²SCAN+rVV10 of a compound with moments on an open d shell can be several times too narrow.", "The magnetic orders were compared without spin–orbit coupling, which is strong on Os, and can change which is lowest.", "r²SCAN+rVV10 can choose the wrong magnetic order, or give one to a crystal that really has none."], "structure": {"cell": {"a": 5.791, "b": 8.15, "c": 6.169, "beta": 93.08}, "sites": [["Na", "2i", 0, 0.2432, 0], ["Ag", "1g", 0.5, 0, 0.5], ["Os", "1h", 0.5, 0.5, 0.5], ["Cl", "2m", 0.2393, 0, 0.1858], ["Cl", "2n", 0.2678, 0.5, 0.1813], ["Cl", "4o", 0.2755, 0.2949, 0.6392]], "relaxed_in": "r²SCAN+rVV10", "starting_structure": "a calculated one from the Alexandria database"}, "values": {"sites": {"Na": {"Vzz_1e21_V_per_m2": 0.77, "asymmetry": 0.12, "isotope": "23Na", "quadrupole_coupling_size_MHz": 1.94, "highest_NQR_line_MHz": 0.973}, "Ag": {"Vzz_1e21_V_per_m2": -7.29, "asymmetry": 0.18}, "Os": {"Vzz_1e21_V_per_m2": 20.0, "asymmetry": 0.05, "Vzz_axis": "towards a neighbouring Cl", "isotope": "189Os", "quadrupole_coupling_size_MHz": 417, "highest_NQR_line_MHz": 208}, "Cl1": {"Vzz_1e21_V_per_m2": 13.0, "asymmetry": 0.24, "isotope": "35Cl", "quadrupole_coupling_size_MHz": 25.7, "highest_NQR_line_MHz": 13.0}, "Cl2": {"Vzz_1e21_V_per_m2": 19.4, "asymmetry": 0.07, "isotope": "35Cl", "quadrupole_coupling_size_MHz": 38.4, "highest_NQR_line_MHz": 19.2}, "Cl3": {"Vzz_1e21_V_per_m2": 17.4, "asymmetry": 0.18, "isotope": "35Cl", "quadrupole_coupling_size_MHz": 34.4, "highest_NQR_line_MHz": 17.3}}}, "ground_state": {"method": "r²SCAN+rVV10", "program": "dft", "energy_above_hull_meV_per_atom": 52, "magnetic_order": "antiferromagnetic"}, "notes_on_the_results": {"notes": ["By Löwdin's projections in the DFT code, Os's d orbitals hold 6.25 electrons, and dxy + dx²−y² − (dxz + dyz)/2 − dz² is +0.28, with z along the axis of Vzz. These counts move charge from anions to cations, so they compare only between sites with like neighbours, and to about 0.03 electron. A positive imbalance makes Vzz more positive, but uneven p orbitals, which aren't counted, often outweigh it."]}, "run_times": {"this_property": ["r²SCAN+rVV10 single point with electric field gradients (24 atoms, 144 k-points, spin-polarised): 65 s on 16 vCPUs (Intel Xeon).", "r²SCAN+rVV10 single point (24 atoms, 144 k-points, spin-polarised): 1.7 min on 16 vCPUs (Intel Xeon).", "Together these used 45 vCPU-minutes."]}}